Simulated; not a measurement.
{"series": "MoO2Br2* + SiCl3* → MoO2Br* + SiBrCl3*, on the clean faces of conductors", "what_changes": "the face", "about": "These values are gathered from the members' own records, and the series may have further members that aren't given here. A pair of members is compared in the methods that have both. The methods disagree on it if two put it in opposite orders, each by more than any stated margin, and it's otherwise too close to tell if one is within that margin. Signs are counted likewise. A percentage is null where the mean size is within the margin. Agreement between methods doesn't show that they're right.", "quantities": [{"quantity": "the reaction's energy, in eV", "methods_and_checks": ["Plane-wave PAW DFT. rev-vdW-DF2 made the structures and vibrations, from starts that learned potentials proposed, and r²SCAN+rVV10, optB88-vdW and RPBE are single points on those structures. optB88-vdW is close kin to rev-vdW-DF2, so their agreement shows little, and RPBE has no dispersion, so it binds large fragments too weakly. A star marks what is adsorbed. Each fragment is alone in its cell on a clean face, where a film that grows is crowded and rough. Energies are electronic, with no zero-point energy unless they say so. Against 9 binding energies of H, O and small molecules on Ru, Rh and Ir, derived from measurements, the mean absolute error was 0.33 eV (29% of the mean size) in rev-vdW-DF2, 0.49 (43%) in r²SCAN+rVV10, 0.33 (29%) in optB88-vdW and 0.29 (25%) in RPBE. In rev-vdW-DF2, all of them were too strong. RPBE's error is mostly that of NH₃ and two alkanes, which it binds too weakly or not at all. In rev-vdW-DF2, 7 differences between them of over 0.2 eV (0.61 on average) were 25% off, and 100% had the right sign. So rev-vdW-DF2 missed our pass mark (0.2 eV and 25%, with differences under 50% off and 85% right in sign). Trends between faces are barely tested. No measured case had a halogen, a precursor or a large ligand, or was on Mo or a compound. In all 26 whole reactions that were checked against tabulated enthalpies (of metal halides, carbonyls and RuO₄), all four methods put the way from the gaseous precursor to the film too far uphill, by a mean 1.6 to 1.9 eV a molecule (47% to 57% of the mean size). Their spread doesn't show this error, and how it's shared among the steps is unknown."], "members": [{"member": "Mo₃Si(110)", "note": "SiBrCl3* is taken as it lands from the gas, with no full bond from its Si to the slab. A form with one may be much lower, and may be the one in which it lands on another face. ", "rev-vdW-DF2": 1.42, "r²SCAN+rVV10": 1.3, "optB88-vdW": 1.38, "RPBE": 0.77}, {"member": "Mo₅Si₃(110)", "note": "SiBrCl3* is taken as it lands from the gas, with no full bond from its Si to the slab. A form with one may be much lower, and may be the one in which it lands on another face.", "rev-vdW-DF2": 1.03, "r²SCAN+rVV10": 1.01, "optB88-vdW": 0.91, "RPBE": 0.26}, {"member": "hexagonal MoSi₂(10-11)", "note": "SiBrCl3* is taken as it lands from the gas, with no full bond from its Si to the slab. A form with one may be much lower, and may be the one in which it lands on another face.", "rev-vdW-DF2": 0.42, "r²SCAN+rVV10": 0.45, "optB88-vdW": 0.37, "RPBE": -0.04}, {"member": "tetragonal MoSi₂(110)", "rev-vdW-DF2": 0.5, "r²SCAN+rVV10": 0.62, "optB88-vdW": 0.49, "RPBE": 0.43}, {"member": "tetragonal MoSi₂(112)", "note": "SiBrCl3* is taken as it lands from the gas, with no full bond from its Si to the slab. A form with one may be much lower, and may be the one in which it lands on another face. MoO2Br* moves distant atoms of the slab by up to 0.41 Å, so its energy may include a change of the face itself.", "rev-vdW-DF2": 0.46, "r²SCAN+rVV10": 0.34, "optB88-vdW": 0.53, "RPBE": 0.09}]}, {"quantity": "the barrier, as the rise from the reactants to the highest of them, the top and the products, in eV"}]}